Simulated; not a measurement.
{"formula": "Rb3PuO4(OH)2·H2O", "space_group": "P2_1/c", "property": "relaxed structure and formation energy", "method": {"name": "r²SCAN+U (U = 1 eV on Pu)", "program": "dft", "known_error": "On 18 oxides and halides of Np and Pu in our tests, each left out of the fit of its elements' energies, it missed measured formation enthalpies by 0.04 eV per atom on average, but, partly against estimated enthalpies, it put some halides 0.05 to 0.27 too low."}, "notes": ["A learned potential took the relaxation's first steps, and DFT finished it. No distortion of lower symmetry was looked for, except any that an order of spins or orbitals brings, so the crystal may be unstable against one.", "The values with spin–orbit coupling rest on a further run, with no atom moved and the spins started along c. All the others leave it out.", "The hull is built from a list of measured and predicted phases of these elements, in the same method. Most of those were relaxed by a learned potential and then loosely by DFT, which in a few left the potential's cell as it was.", "The energies of the metals with a U, and of O₂, F₂ and Cl₂, each have a shift that is fitted to measured formation enthalpies.", "The density takes Pu's mass number as 244.", "The formation energy leaves out zero-point energy, which matters with so much hydrogen.", "A label such as Rb1 counts that element's sites, in the structure's order.", "The formation energy is relative to bcc Rb, Pu's fitted energy, O₂'s fitted energy and H₂ molecules.", "Our list of phases has no other structure of this formula, so none was compared.", "The moments on plutonium are the spins alone, without the orbital moment, which opposes the spin and is usually as large or larger. The real moments on plutonium, and their order, may be quite different, or they may vanish.", "Plutonium has no stable isotope, so this crystal is radioactive.", "The formation energy isn't corrected for spin–orbit coupling.", "In our tests on NpO₂ and PuO₂, the gap in r²SCAN+U was 0.9 to 1.4 eV too narrow (against the measured gaps in McCleskey et al., J. Appl. Phys. 113, 013515, 2013).", "With spin–orbit coupling a gap in r²SCAN+U is usually too narrow, so it needn't be nearer the real one than the gap without.", "r²SCAN+U can choose the wrong magnetic order, or give one to a crystal that really has none."], "caution": "Some of these results are doubtful; see the notes after them.", "structure": {"cell": {"a": 6.418, "b": 11.245, "c": 13.504, "beta": 116.8}, "sites": [["Rb", "4e", 0.0092, 0.2206, 0.2439], ["Rb", "4e", 0.2612, 0.6222, 0.0537], ["Rb", "4e", 0.4584, 0.5397, 0.632], ["Pu", "4e", 0.3707, 0.2053, 0.5923], ["O", "4e", 0.0465, 0.1663, 0.0088], ["O", "4e", 0.0613, 0.0191, 0.8622], ["O", "4e", 0.1994, 0.1094, 0.6417], ["O", "4e", 0.2588, 0.1168, 0.4597], ["O", "4e", 0.3134, 0.5736, 0.8234], ["O", "4e", 0.4583, 0.6983, 0.457], ["O", "4e", 0.4852, 0.2089, 0.2259], ["H", "4e", 0.0137, 0.1123, 0.056], ["H", "4e", 0.0611, 0.0776, 0.9185], ["H", "4e", 0.0802, 0.5399, 0.708], ["H", "4e", 0.2988, 0.5134, 0.8712]], "relaxed_in": "r²SCAN+U (U = 1 eV on Pu)", "before_relaxation": {"source": "a calculated one from the Materials Project", "space_group": "P2_1/c", "cell": {"a": 6.622, "b": 11.527, "c": 13.703, "beta": 118.04}, "sites": [["Rb", "4e", 0.0122, 0.2211, 0.2437], ["Rb", "4e", 0.2598, 0.6213, 0.0538], ["Rb", "4e", 0.466, 0.5368, 0.6372], ["Pu", "4e", 0.3724, 0.2069, 0.5912], ["O", "4e", 0.0531, 0.1687, 0.0019], ["O", "4e", 0.0602, 0.0158, 0.862], ["O", "4e", 0.1975, 0.1153, 0.6397], ["O", "4e", 0.2647, 0.1133, 0.4604], ["O", "4e", 0.3146, 0.5798, 0.8179], ["O", "4e", 0.4541, 0.7012, 0.4572], ["O", "4e", 0.483, 0.2029, 0.2236], ["H", "4e", 0.0208, 0.1181, 0.0508], ["H", "4e", 0.0704, 0.0764, 0.9187], ["H", "4e", 0.0823, 0.5405, 0.7075], ["H", "4e", 0.305, 0.5222, 0.8685]]}}, "values": {"formation_energy_eV_per_atom": -1.816, "energy_above_hull_meV_per_atom": 0, "band_gap_eV": 2.51, "gap_is_direct": false, "least_direct_gap_eV": 2.6, "density_g_per_cm3": 4.71, "volume_Å3_per_atom": 14.5, "magnetic_order": "ferromagnetic", "kind_of_order_is_decided_in_this_method": false, "net_moment_μB_per_formula_unit": 1.0, "band_gap_with_spin_orbit_eV": 2.08, "dimensions_of_bonding": 3, "is_polar": false, "nearest_neighbours_Å": {"O–H": 0.97, "Pu–O": 1.87, "Rb–O": 2.84}, "neighbours": {"Rb1": "9 O at 2.87 to 3.35 Å [2 more O at 3.70 to 3.74 Å]", "Rb2": "10 O at 2.84 to 3.32 Å", "Rb3": "11 O at 2.95 to 3.44 Å", "Pu": "6 O (4 at 1.87 to 1.88 and 2 at 2.35 to 2.36 Å) [PuO₆ octahedron, uneven bonds]", "O1 and O5": "1 H at 0.97 Å, 1 Pu at 2.35 to 2.36 Å and 4 Rb at 2.96 to 3.35 Å", "O2": "2 H at 1.00 and 1.01 Å (105° apart) and 5 Rb at 2.99 to 3.44 Å", "O3, O4 and O6": "1 Pu at 1.87 to 1.88 Å and 4 Rb at 2.87 to 3.26 Å", "O7": "1 Pu at 1.88 Å and 5 Rb at 2.84 to 3.34 Å", "H1": "1 O at 0.97 Å, facing 1 O at 2.03 Å (O–H···O 172°)", "H2 and H3": "1 O at 1.00 to 1.01 Å, facing 1 O at 1.61 to 1.65 Å (O–H···O 176 to 180°)", "H4": "1 O at 0.97 Å, facing 1 O at 1.98 Å (O–H···O 176°)"}, "shortest_distances_of_other_pairs_Å": {"Rb–Pu": 3.74, "Rb–Rb": 3.94}, "lowest_mixture_of_other_formulas": [{"formula": "RbOH·2H2O", "space_group": "P4mm", "share_of_atoms": 0.48, "formation_energy_eV_per_atom": -1.271, "structure_is_from": "our own calculations"}, {"formula": "Rb2PuO4", "space_group": "I4/mmm", "share_of_atoms": 0.42, "formation_energy_eV_per_atom": -2.441, "structure_is_from": "the Materials Project"}, {"formula": "RbO2", "space_group": "I4/mmm", "share_of_atoms": 0.06, "formation_energy_eV_per_atom": -1.022, "structure_is_from": "the Materials Project"}, {"formula": "RbPuO4", "space_group": "P2_1/c", "share_of_atoms": 0.04, "formation_energy_eV_per_atom": -2.346, "structure_is_by_analogy": true}], "energy_above_that_mixture_meV_per_atom": -26}, "notes_on_the_results": {"notes": ["Another state ties with parallel spins, which are shown by convention.", "The lowest orders that were compared lie within 1 meV per magnetic atom of each other, so in this method the crystal would order only below about 10 K, if at all, unless other pairs of spins couple more strongly.", "The relaxed crystal is itself among the listed phases, one from the Materials Project, and the Materials Project or the COD lists a sample in its space group.", "The magnetic order is undecided, since the lowest states are too close to rank with confidence.", "Occupations of the f shells' natural orbitals, out of 1 for each spin, with U = 1 eV on Pu: Pu, majority 0.99, 0.60, 0.59, 0.28, 0.25, 0.21 × 2 and minority 0.52, 0.49, 0.24, 0.21, 0.20, 0.19, 0.00. These 5f orbitals are found without spin–orbit coupling, which would mix them, so the real states are combinations of them.", "The electrons with a U may settle in several states, and this is the lowest that a search found in this cell.", "The band gap runs from the top of the valence bands at the zone-boundary point k = (0.5, 0, 0) in the minority spin to the bottom of the conduction bands at the zone-boundary point k = (0.5, 0.5, −0.5) in the other. The least direct gap within one spin lies at the zone-boundary point k = (0.5, 0, 0). Here k is in the reciprocal axes of the conventional cell.", "Its band edges weren't searched for again with spin–orbit coupling, so its gap with that may be too wide."]}, "run_times": {"relaxation_and_ground_state": ["The learned potential PET-OMat, first guess at the structure, which DFT may not use (60 atoms): 16 s on 4 vCPUs (AMD EPYC).", "r²SCAN+U single point, 25 runs: from 20 s (60 atoms, 12 k-points, light settings) to 7.5 min (60 atoms, 54 k-points, spin-polarised) on 16 vCPUs (AMD EPYC), summing to 39 min.", "r²SCAN+U search for the lowest filling of the orbitals, 2 runs (60 atoms, 4 k-points, spin-polarised, light settings): 26 to 28 s each on 16 vCPUs (AMD EPYC).", "r²SCAN+U relaxation (60 atoms, 12 k-points, spin-polarised, 9 steps): 6.0 min on 16 vCPUs (AMD EPYC).", "r²SCAN+U single point with band energies, 3 runs (60 atoms, spin-polarised): from 82 s (12 k-points, bands at 14 k-points) to 5.3 min (54 k-points, bands at 60 k-points) on 16 vCPUs (AMD EPYC), summing to 10 min.", "r²SCAN+U+SOC single point with band energies (60 atoms, 12 k-points, bands at 14 k-points): 9.6 min on 32 vCPUs (AMD EPYC).", "Together these used 20 vCPU-hours."]}}